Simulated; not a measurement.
{"formula": "AuIBr3", "space_group": "P1", "property": "Mössbauer parameters", "of": {"nucleus": "197Au"}, "method": {"name": "r²SCAN+rVV10", "program": "dft", "known_error": "Those of linear gold(I) were 11 to 38% too small, and those of square-planar gold(III) up to 1.9 mm/s off, most of all where the measured one is near zero."}, "notes": ["Spin–orbit coupling is left out, which can move the gradients at and beside Au and I. In our tests it moved some heavy elements' by next to nothing, and Bi's in Bi₂Se₃ by over half."], "caution": "The crystal's structure or ground state is in some doubt; see the notes after the results.", "structure": {"cell": {"a": 4.217, "b": 6.446, "c": 12.428, "alpha": 84.07, "beta": 76.75, "gamma": 84.56}, "sites": [["Au", "1a", 0, 0, 0], ["Au", "1a", 0.4016, 0.7042, 0.5089], ["I", "1a", -0.2325, 0.1948, 0.1771], ["I", "1a", 1.0894, 0.9567, 0.6599], ["Br", "1a", -0.2797, 0.2549, 0.8866], ["Br", "1a", 0.684, 0.5453, 0.339], ["Br", "1a", 0.1024, 0.0104, 0.4263], ["Br", "1a", 0.6567, 0.4463, 0.6246], ["Br", "1a", 1.2261, -0.2397, 0.8451], ["Br", "1a", 1.3004, 0.7288, 0.0973]], "relaxed_in": "r²SCAN+rVV10", "starting_structure": "a calculated one from the Alexandria database"}, "values": {"sites": {"Au1": {"isomer_shift_mm_per_s": null, "quadrupole_splitting_mm_per_s": 1.36, "Vzz_1e21_V_per_m2": 11.9, "asymmetry": 0.69, "Vzz_axis": "along its bonds to Br and I"}, "Au2": {"isomer_shift_mm_per_s": null, "quadrupole_splitting_mm_per_s": -0.5, "Vzz_1e21_V_per_m2": -4.56, "asymmetry": 0.5, "Vzz_axis": "towards a neighbouring Br"}}}, "ground_state": {"method": "r²SCAN+rVV10", "program": "dft", "energy_above_hull_meV_per_atom": 63, "magnetic_order": "none"}, "notes_on_the_results": {"notes": ["The parameters are for atoms at rest. Velocities are for the γ ray of 77.3 keV. The splitting has the sign of eQVzz, for the ground level's tabulated quadrupole moment Q of +547 mb (Stone, IAEA, INDC(NDS)-0833, 2021). A site's number counts its element's sites in the structure's order.", "At Au1 the isomer shift comes out as +0.41 mm/s.", "At Au2 the isomer shift comes out as +0.34 mm/s.", "By Löwdin's projections in the DFT code, Au1's d orbitals hold 9.43 electrons, and dxy + dx²−y² − (dxz + dyz)/2 − dz² is +0.19, with z along the axis of Vzz; Au2's d orbitals hold 9.44 electrons, and dxy + dx²−y² − (dxz + dyz)/2 − dz² is +0.24, with z along the axis of Vzz. These counts move charge from anions to cations, so they compare only between sites with like neighbours, and to about 0.03 electron. A positive imbalance makes Vzz more positive, but uneven p orbitals, which aren't counted, often outweigh it.", "The isomer shift is against a source in Pt, from the density at the nucleus by a straight line that is fitted to the measured shifts of 12 sites. It misses those by nearly a fifth of their range, so the shift isn't given as a value.", "The remaining notes are on the crystal's structure and ground state.", "The crystal's relaxation moved far from the starting structure.", "The ground state's bands, in r²SCAN+rVV10, touch or overlap only slightly, and that functional can close a real gap.", "Spin–orbit coupling takes the ground state's density of states at the Fermi level from 0.09 to 0.12 per eV per atom."]}, "run_times": {"this_property": ["r²SCAN+rVV10 single point with electric field gradients (10 atoms, 1,300 k-points): 2.1 min on 16 vCPUs (Intel Xeon).", "r²SCAN+rVV10 single point with electric field gradients on a coarser k-mesh as a check (10 atoms, 630 k-points): 40 s on 16 vCPUs (Intel Xeon).", "r²SCAN+rVV10 single point (10 atoms, 288 k-points): 47 s on 16 vCPUs (Intel Xeon).", "Together these used 57 vCPU-minutes."]}}